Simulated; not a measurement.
{"formula": "ErBiCl6", "space_group": "C2", "property": "effective masses", "method": {"name": "r²SCAN+rVV10 without spin–orbit coupling or phonons, as the bare bands' conductivity masses, averaged over each edge's carriers at 300 K", "program": "Our DFT code and BoltzTraP2 26.3.1"}, "notes": ["The layers lie in the ab plane.", "A carrier's mass is the harmonic mean over directions.", "The distance to the next band is the least at one k-point, among the states within 0.1 eV of the edge.", "Spin–orbit coupling on its heavy atoms can change the masses markedly.", "Real 4f levels, which are left out, can lie within the gap, and then take the place of a band edge.", "Coordinates of k are in the reciprocal axes of the conventional cell.", "The remaining notes are on the crystal's structure and ground state.", "Er is calculated as trivalent, with its 4f electrons held in the core, so their moment and levels are left out. Its PAW file is pslibrary's, regenerated with an added f projector that was set by agreement with VASP.", "Without spin–orbit coupling, the gap in r²SCAN+rVV10 of a compound of Pb, Bi or Po can be far wider than the real one, as it is in PbTe and Bi₂Te₃.", "With spin–orbit coupling a gap in r²SCAN+rVV10 is usually too narrow, so it needn't be nearer the real one than the gap without.", "The ground state's values with spin–orbit coupling are our DFT code's without it, plus the changes that VASP finds in r²SCAN, since our DFT code can't add it with our PAW files that hold 4f electrons in the core."], "caution": "Some of these results are doubtful; see the notes after them.", "values": {"electron_mass_mₑ": 5.4, "electron_masses_by_direction_mₑ": {"along b": 3.8, "along a": 4.4, "normal to the ab plane": 16}, "electron_mass_within_layers_mₑ": 4.1, "electron_density_of_states_mass_mₑ": 6.4, "effective_density_of_conduction_states_at_300_K_per_cm3": 4e+20, "conduction_bottom_at": "near k = (0.04, 0, 0.21)", "distance_to_the_next_conduction_band_eV": 0.21, "hole_mass_mₑ": 3.3, "hole_masses_by_direction_mₑ": {"at 15° from the normal to the bc plane": 2.1, "at 15° from c": 4.1, "along b": 5.4}, "hole_mass_within_layers_mₑ": 3.5, "hole_density_of_states_mass_mₑ": 6.7, "effective_density_of_valence_states_at_300_K_per_cm3": 4.3e+20, "valence_top_at": "near k = (0.23, 0.07, 0.26)", "distance_to_the_next_valence_band_eV": 0.41}, "structure": {"cell": {"a": 6.86, "b": 11.86, "c": 6.317, "beta": 111.05}, "sites": [["Er", "2a", 0, 0, 0], ["Bi", "2a", 0, 0.6677, 0], ["Cl", "4c", 0.2272, 0.8398, 0.2553], ["Cl", "4c", 0.2347, 0.0058, 0.7534], ["Cl", "4c", 0.2493, 0.155, 0.2495]], "relaxed_in": "r²SCAN+rVV10", "starting_structure": "a calculated one from the Open Quantum Materials Database"}, "ground_state": {"method": "r²SCAN+rVV10", "program": "our DFT code", "energy_above_hull_meV_per_atom": 18, "magnetic_order_without_4f_moments": "none"}, "notes_on_the_results": {"notes": ["The remaining notes are on the crystal's structure and ground state.", "The ground state's band edges weren't searched for again with spin–orbit coupling, so its gap with that may be too wide."], "on_the_method": {"known_error": "We have no test on bands as narrow as its electrons' and holes', whose masses depend strongly on the functional, and whose real carriers often hop as small polarons."}}, "run_times": {"this_property": ["Our DFT code, r²SCAN+rVV10 single point with band energies, 4 runs (8 atoms, 36 k-points): from 14 s (bands at 76 k-points) to 27 s (bands at 320 k-points) on 16 vCPUs (Intel Xeon), summing to 79 s.", "Our DFT code, r²SCAN+rVV10 single point with band energies, 2 runs (8 atoms, 36 k-points): 10 s (bands at 29 k-points) and 11 s (bands at 2 k-points) on 4 vCPUs (Intel Xeon).", "BoltzTraP2, band interpolation and Boltzmann transport (8 atoms, 5 bands, 345 irreducible k-points): 9 s on 4 vCPUs (AMD EPYC).", "Together these used 23 vCPU-minutes."]}}